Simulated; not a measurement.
{"formula": "Y5Ru", "space_group": "C2/m", "property": "Bader charges", "method": {"name": "r²SCAN, with Bader's analysis of the density", "program": "our DFT code", "known_error": "In our tests on over 100 crystals, our DFT code's and VASP's mean charges of an element differed by 0.01 e in the median, and by about 0.3 e at most, in perchlorates, where our DFT code's match a calculation with all the electrons."}, "notes": ["Sites are numbered by element in the order of the structure's list, and are given only where an element's atoms differ by 0.05 e or more.", "A range is over the atoms of one site, which the magnetic order or its distortion makes unlike.", "A Bader charge is not an oxidation state: in a salt it's usually smaller, and in an alloy it also counts how the atoms share the space.", "Our own script averages the atoms' charges, and gives any maximum of the density on a bond between two like atoms of a non-metal or metalloid to those atoms.", "Electrons between the atoms, as in an electride, count as an atom's unless the density has a maximum there."], "caution": "The crystal's structure or ground state is in some doubt; see the notes after the results.", "values": {"mean_charges_e": {"Y": 0.59, "Ru": -2.93}, "charges_of_unlike_sites_e": {"Y1": 0.08, "Y2": {"from": 0.78, "to": 0.86}, "Y3": {"from": 0.58, "to": 0.66}}, "mean_basin_volumes_Å3": {"Y": 27.1, "Ru": 37.9}}, "structure": {"cell": {"a": 12.294, "b": 3.56, "c": 8.544, "beta": 111.81}, "sites": [["Y", "2a", 0, 0, 0], ["Y", "4i", 0.3368, 0, 0.216], ["Y", "4i", 0.3702, 0, 0.6262], ["Ru", "2c", 0, 0, 0.5]], "relaxed_in": "r²SCAN", "starting_structure": "a calculated one from the Alexandria database"}, "ground_state": {"method": "r²SCAN", "program": "our DFT code", "energy_above_hull_meV_per_atom": 78, "magnetic_order": "ferrimagnetic", "kind_of_order_is_decided_in_this_method": false}, "notes_on_the_results": {"notes": ["The remaining notes are on the crystal's structure and ground state.", "The magnetic order is undecided, since the lowest states are too close to rank with confidence. DFT often gives a metal weak moments that the real one lacks, so this one's may not be real.", "In its magnetic order, a distortion shifts atoms by up to 0.03 Å, which is averaged out in the structure that is given."]}, "run_times": {"this_property": ["Our DFT code, r²SCAN single point with Bader charges, with its SCF unconverged (24 atoms, 150 k-points, spin-polarised): 9.4 min on 16 vCPUs (AMD EPYC).", "Our DFT code, r²SCAN single point with Bader charges (24 atoms, 150 k-points, spin-polarised): 25 min on 32 vCPUs (Intel Xeon).", "Together these used 16 vCPU-hours."]}}